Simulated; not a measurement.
{"film": "amorphous In–Ga–Zn oxide (In:Ga:Zn = 1:4:1)", "defect": "one added H", "method": "Plane-wave PAW DFT in VASP 6.6.1, with the potentials In_d, Ga_d_GW, Zn, O and H, at 450 eV, in a periodic amorphous cell of about 72 metal atoms, made self-consistent at the one k-point (¼, ¼, ¼). Each run begins with a rough one in PBEsol, which in a charged cell gives a BRMIX warning, as it starts from neutral atoms. Every run is a single point at a structure that r²SCAN relaxed in our DFT code, in a cell that a learned potential had quenched. A defect's structure is a minimum from a search about one site. It needn't be the lowest there, nor its charge the stable one. The cell has one defect for about 100 O, and a uniform background cancels any charge. Its O are matched to the perfect film's by the least movement, which also names any vacant site, and a distance from the defect is from the nearest of that site and its H. r²SCAN and LAK are meta-GGAs, and HSE06 is a screened hybrid. A shift is a core electron's binding energy, as XPS sees it, less its element's mean in the perfect cell. An initial-state shift has no hole, and is that of the depth of r²SCAN's 1s level, for the metals too. A shift with the hole comes from the cost in total energy of taking an electron from one atom's O 1s, In 3d, Ga 2p or Zn 2p shell and out of the cell, while the valence electrons relax, without spin, and the atoms and the other core electrons are held. That cost less the 1s level's depth is set against its mean over eight O, or two atoms of that metal, drawn at random from the perfect cell, and the difference is added to the initial-state shift. A defect's cell is aligned with the perfect one on the levels of the half of the atoms that lie furthest from the defect. The atoms described are any hydroxyl's O, the nearest metal to any H on metal and, where electrons are trapped, the nearby metal or pair of metals whose spheres gain most s electrons in r²SCAN. Beside an H, those must also match the metals that hold the electrons in our DFT code. If that leaves no O or no metal, the most changed one is added, which is that within 4 Å whose 1s level the defect moves most, up or down. In, Ga and Zn count as bonded to O within 2.65, 2.35 and 2.5 Å, and to H within 2.45, 2.2 and 2.25, and H to O within 1.3.", "film's_making": "The film is modelled by 8 cubic, periodic and stoichiometric cells of 174 atoms, with no surface and no hydrogen of their own. A learned potential cooled each from a melt, at 10 K/ps from 1,900 to 700 K, at no pressure. r²SCAN relaxed the cells to zero pressure, though a cube keeps a shear stress of about 1 GPa, and aged them: it put a vacancy (neutral, and +2) or a proton at each O, or a hydride beside each metal atom, relaxed, undid that and relaxed again, and kept any form that was over 0.04 eV lower with no O–O or metal–metal bond. A wider search can still find lower ones. A sputtered or ALD film isn't made so, and its structure may differ.", "known_errors": "An initial-state shift can have the wrong sign beside a defect: in our first 450 or so defects, r²SCAN's hole added 0.4 to 1.0 eV at a hydroxyl, and took 0.3 to 1.0 eV from a metal with trapped electrons, 0.2 ± 0.1 from a hydride's metal and 0.1 ± 0.2 from an O beside a vacancy. Beside a charged defect that was alone, with no free carriers, the shifts would be roughly 0.2 eV higher for each positive charge and lower for each negative one, which can be 100% of them, and that isn't added. The few drawn atoms leave the zero of the shifts with a hole unsure by about 0.04 eV, or 8% of a shift of 0.5 eV. In five defects' cells, a cutoff of 600 eV or four k-points moved r²SCAN's shifts by at most 0.01 eV, or 2% of their mean size. Between gases, such shifts were within about 5% of those of PySCF with all electrons, though each metal had only two or three gases. No larger cell was tried, and no second code has repeated a film.", "lab_check": "Against hydroxyls' measured O 1s shifts in eight crystalline hydroxides and oxyhydroxides, r²SCAN's were 14% (0.16 eV) off on average, mostly too small, which passes our bar of 25%. LAK's and HSE06's were 12% off. In amorphous InGaZnO₄, ZnGa₂O₄ and ZnAl₂O₄, seven separations of O 1s from a metal's line, less the same in that metal's own oxide, were 92% (0.23 eV) off in r²SCAN, which misses that bar, though the sources themselves scatter by 0.1 to 0.3 eV. The shifts of metal–metal bonds in GaSe and InSe had the right sign and were 33% too small, but are too few for a test. No shift at a vacancy or a hydride was checked.", "series": "XPS shifts: added H atoms in amorphous In–Ga–Zn oxide (In:Ga:Zn = 1:4:1)", "cell": {"name": "cell 8, site 91", "atoms_with_no_defect": "In12 Ga48 Zn12 O102", "side_Å": 12.8, "film's_density_g/cm³": 5.53}, "charge": "−1", "hydrogen_is": "H on metal", "atoms_within_4_Å_of_the_defect_or_described_below,_by_their_numbers_in_this_cell,_xyz_in_Å": "H 174: 0.00 0.00 0.00; In 6: -1.28 -0.70 -1.20; In 2: -0.68 -0.44 1.94; O 166: -2.33 -0.54 0.66; O 129: 2.18 -0.03 -1.47; O 108: 1.44 -0.11 2.31; Ga 15: 1.21 1.39 -2.10; O 75: -0.17 -2.43 1.38; O 74: -0.45 0.64 -2.71; O 107: -0.09 -2.38 -1.64; O 141: 0.86 2.69 -0.86; Ga 18: 0.78 -2.88 -0.10; In 3: 2.93 -0.17 0.53; O 79: 2.46 -2.22 0.19; O 84: -1.36 1.46 2.80; O 153: 1.04 2.86 2.25; O 143: 3.25 1.85 1.02; Ga 40: -0.77 3.07 2.24; Zn 68: 1.97 3.35 0.57; O 117: -3.07 -1.77 -1.72; Ga 16: 1.69 1.46 3.28; Ga 43: 2.53 -1.25 -2.83", "about_this_form": ["This form came from a search for H on metal, which usually isn't the lowest at this charge: in r²SCAN a hydroxyl beside a metal–metal bond is often lower."], "atoms": [{"line": "O 1s of atom 166", "is": "the most changed O within 4 Å", "neighbours_(and_how_many_O_each_metal_has)": "Ga at 1.79 Å (4 O), In at 2.09 Å (5 O), In at 2.14 Å (4 O)", "from_the_defect_Å": 2.48, "in_the_perfect_film": "Ga at 1.86 Å (4 O), In at 2.09 Å (5 O), In at 2.10 Å (4 O)", "moved_from_there_Å": 0.47, "initial-state_shift_in_r²SCAN_eV": -0.61, "of_which_the_change_from_the_perfect_film_eV": -0.81, "shift_with_the_hole_eV": {"r²SCAN": -0.68, "LAK": -0.69, "HSE06": -0.69}}, {"line": "In 3d of atom 6", "is": "the nearest metal to an H on metal", "neighbours": "O at 2.10, 2.14, 2.14 and 2.18 Å; H at 1.90 Å; nearest metal Ga at 3.20 Å", "from_the_defect_Å": 1.9, "in_the_perfect_film": "O at 2.05, 2.07, 2.10 and 2.11 Å; nearest metal Ga at 3.27 Å", "moved_from_there_Å": 0.35, "initial-state_shift_in_r²SCAN_eV": 0.34, "of_which_the_change_from_the_perfect_film_eV": -0.34, "shift_with_the_hole_eV": {"r²SCAN": 0.16, "LAK": 0.16, "HSE06": 0.17}}], "other_atoms_within_4_Å": {"columns": "the atom (and its neighbours), its distance from the defect in Å, its initial-state shift in r²SCAN, and the change in that from the perfect film, in eV", "rows": ["In 2 (5 O and 1 H, was 5 O) 2.10 -0.32 -0.19", "O 129 (InGa2) 2.63 0.04 -0.21", "O 108 (In2GaZn) 2.72 0.56 0.26", "Ga 15 (4 O) 2.80 -0.13 -0.11", "O 75 (InGaZn) 2.80 -0.39 -0.22", "O 74 (InGa2Zn) 2.82 0.34 -0.23", "O 107 (InGa2) 2.89 -0.15 -0.25", "O 141 (InGaZn) 2.95 -0.26 -0.10", "Ga 18 (4 O) 2.98 -0.27 -0.07", "In 3 (6 O) 2.99 -0.06 0.04", "O 79 (In2Ga) 3.32 -0.02 -0.04", "O 84 (InGa2) 3.43 -0.35 0.06", "O 153 (Ga2Zn) 3.78 -0.32 0.22", "O 143 (InGaZn, was InGa2Zn) 3.88 -0.36 -0.33", "Ga 40 (4 O) 3.88 -0.04 0.08", "Zn 68 (5 O) 3.93 -0.28 -0.23", "O 117 (InGa2) 3.94 0.25 -0.20", "Ga 16 (4 O, was 6 O) 3.97 0.38 0.40", "Ga 43 (4 O) 4.00 -0.20 -0.29"]}, "initial-state_shifts_in_r²SCAN_of_the_cell's_102_O": {"mean_change_from_the_perfect_film_of_the_12_within_4_Å_eV": -0.15, "greatest_eV": {"here": 0.82, "at_the_same_sites_in_the_perfect_film": 0.79}, "number_over_+0.8_eV": {"here": 1, "at_the_same_sites_in_the_perfect_film": 0}}, "rough_addition_to_the_shifts_beside_the_defect_if_it_were_alone,_with_no_background_or_free_carriers,_as_a_point_charge_in_the_film's_calculated_static_permittivity_eV": -0.22, "mean_seconds_for_one_hole_on_16_vCPUs,_with_the_last_two_starting_from_r²SCAN's_orbitals": {"the start in PBEsol": 290, "r²SCAN": 446, "LAK": 489, "HSE06": 2984}, "run_times": ["r²SCAN ground state, with core levels and field gradients, in VASP, 2 runs (174 to 175 atoms): 799 to 915 s each on 16 vCPUs (AMD EPYC, Intel Xeon).", "single points with a core hole in r²SCAN, then LAK, then HSE06, in VASP, 2 runs (175 atoms): 3,562 to 4,862 s each on 16 vCPUs (AMD EPYC).", "LAK ground state, with core levels and field gradients, in VASP (175 atoms): 898 s on 16 vCPUs (AMD EPYC).", "HSE06 ground state, with core levels and field gradients, in VASP (175 atoms): 3,478 s on 16 vCPUs (AMD EPYC)."]}